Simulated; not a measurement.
{"formula": "BaPt2Cu", "space_group": "R-3m", "property": "plasma frequency and Fermi velocity", "method": {"name": "r²SCAN", "program": "The DFT code and BoltzTraP2 26.3.1", "known_error": "In our tests on 28 metals, its plasma frequencies missed the measured ones by 13% in the median and were mostly too high, most of all in the magnets Fe and FeSn, at 1.7 and 2.6 times the measured."}, "notes": ["BoltzTraP2 interpolated the bands from 638 irreducible k-points. The sums over the Fermi surface are at 300 K, without spin–orbit coupling. The plasma frequency is Drude's, unscreened. All electrons are taken to have one mean free path λ, which isn't calculated. Correlations that make electrons heavier are left out."], "structure": {"cell": {"a": 4.474, "c": 16.349}, "sites": [["Ba", "3a", 0, 0, 0], ["Pt", "6c", 0, 0, 0.1835], ["Cu", "3b", 0, 0, 0.5]], "relaxed_in": "r²SCAN", "starting_structure": "a calculated one from the Alexandria database"}, "values": {"plasma_frequency_eV": 4.98, "rms_fermi_velocity_1e5_m_per_s": 6.44, "resistivity_times_mean_free_path_1e-16_ohm_m2": 14.0, "lowest_plasma_frequency_eV": 2.2, "highest_plasma_frequency_eV": 5.9, "resistivity_times_mean_free_path_along_best_axis_1e-16_ohm_m2": 9.96, "resistivity_times_mean_free_path_along_worst_axis_1e-16_ohm_m2": 73.0}, "ground_state": {"method": "r²SCAN", "program": "dft", "energy_above_hull_meV_per_atom": 102, "magnetic_order": "none"}, "notes_on_the_results": {"notes": ["The plasma frequency is 5.90 eV in the ab plane and 2.20 along c, with a root mean square of 4.98. On their own k-mesh, these sums have 0.54 states per eV and atom at the Fermi level.", "The resistivity times λ is 9.96 × 10⁻¹⁶ Ω m² in the ab plane and 73.0 along c, with a harmonic mean of 14.0."]}, "run_times": {"this_property": ["r²SCAN single point with band energies, 4 runs (4 atoms, 675 k-points): from 15 s (bands at 98 k-points) to 27 s (bands at 264 k-points) on 4 vCPUs (Intel Xeon), summing to 92 s.", "r²SCAN single point with band energies (4 atoms, 675 k-points, bands at 638 k-points): 9 s on 16 vCPUs (Intel Xeon).", "BoltzTraP2, band interpolation and Boltzmann transport, 3 runs (4 atoms, 3 bands): from 9 s (98 irreducible k-points) to 13 s (638 irreducible k-points) on 4 vCPUs (AMD EPYC), summing to 33 s.", "Together these used 11 vCPU-minutes."]}}